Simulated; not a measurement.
{"formula": "CuScSnSeS2", "space_group": "Cmcm", "property": "electric field gradients and quadrupole couplings", "method": {"name": "r²SCAN", "program": "dft", "known_error": "In our tests on 74 crystals, 83 quadrupole couplings of various elements lay typically 10% from the measured ones, and within 25% four times in five, though small ones can be far off."}, "notes": ["The gradients are for atoms at rest. Vzz is the tensor's principal value of largest size. A coupling is the size of eQVzz/h, for the isotope's tabulated quadrupole moment Q (Stone, IAEA, INDC(NDS)-0833, 2021).", "Spin–orbit coupling is left out, which can move the gradients at and beside Sn. In our tests it moved some heavy elements' by next to nothing, and Bi's in Bi₂Se₃ by over half.", "The remaining notes are on the crystal's structure and ground state.", "r²SCAN puts Cu's and Ag's filled d levels too high, so such a compound's gap is typically 0.6 to 1.1 eV too narrow, and can close."], "structure": {"cell": {"a": 3.803, "b": 12.922, "c": 10.065}, "sites": [["Cu", "4c", 0, 0.4658, 0.25], ["Sc", "4a", 0, 0, 0], ["Sn", "4c", 0, 0.7689, 0.25], ["Se", "4c", 0, 0.086, 0.25], ["S", "8f", 0, 0.3691, 0.0615]], "relaxed_in": "r²SCAN", "starting_structure": "a calculated one from the Open Quantum Materials Database"}, "values": {"sites": {"Cu": {"Vzz_1e21_V_per_m2": 2.77, "asymmetry": 0.74, "Vzz_axis": "along a", "isotope": "63Cu", "quadrupole_coupling_size_MHz": 14.7, "highest_NQR_line_MHz": 8.01}, "Sc": {"Vzz_1e21_V_per_m2": 1.27, "asymmetry": 0.29, "isotope": "45Sc", "quadrupole_coupling_size_MHz": 6.78, "highest_NQR_line_MHz": 1.44}, "Sn": {"Vzz_1e21_V_per_m2": 5.72, "asymmetry": 0.1}, "Se": {"Vzz_1e21_V_per_m2": -9.89, "asymmetry": 0.74}, "S": {"Vzz_1e21_V_per_m2": 2.5, "asymmetry": 0.34, "isotope": "33S", "quadrupole_coupling_size_MHz": 4.2, "highest_NQR_line_MHz": 2.14}}}, "ground_state": {"method": "r²SCAN", "program": "dft", "energy_above_hull_meV_per_atom": 102, "magnetic_order": "none"}, "notes_on_the_results": {"notes": ["By Löwdin's projections, Cu's d orbitals hold 9.74 electrons, and dxy + dx²−y² − (dxz + dyz)/2 − dz² is −0.02, with z along the axis of Vzz. These counts move charge from anions to cations, so they compare only between sites with like neighbours, and to about 0.03 electron. A positive imbalance makes Vzz more positive, but uneven p orbitals, which aren't counted, often outweigh it."]}, "run_times": {"this_property": ["r²SCAN single point with electric field gradients (12 atoms, 160 k-points): 22 s on 4 vCPUs (AMD EPYC).", "r²SCAN single point (12 atoms, 160 k-points): 35 s on 4 vCPUs (AMD EPYC).", "Together these used 3.8 vCPU-minutes."]}}